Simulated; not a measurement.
{"formula": "Cu2CdSiSe3S", "space_group": "Cm", "property": "surface energy and band edges", "of": {"face": "(1 1 -2)", "terminations": ["half a plane of Cu, with S at 0.42 Å beneath it as cut", "half a plane of Cu, with Se at 0.27 Å beneath it as cut"]}, "method": {"name": "r²SCAN on a slab", "program": "dft"}, "notes": ["The cut leaves half of one plane on each side, and a face that ends in a whole plane can have very different values.", "The cut breaks 4.4 Cu–Se (2.42 to 2.44 Å), 2.6 Cu–S (2.27 Å), 1.8 Cd–Se (2.66 Å) and 1.8 Si–Se (2.30 Å) bonds per nm², for the two new faces together.", "The slab's two sides differ, so its energy and stress are their means, and any pair of numbers is in the order of the terminations.", "The slab is bare and stoichiometric. A learned potential (PET-OMat) chose its cut.", "The remaining notes are on the crystal's structure and ground state.", "r²SCAN puts Cu's and Ag's filled d levels too high, so such a compound's gap is typically 0.6 to 1.1 eV too narrow, and can close."], "caution": "Some of these results are doubtful; see the notes after them.", "structure": {"cell": {"a": 7.996, "b": 8.022, "c": 6.658, "beta": 126.3}, "sites": [["Cu", "4b", 0, 0.2357, 0], ["Cd", "2a", 0.4883, 0, 0.4791], ["Si", "2a", 0.9994, 0, 0.4806], ["Se", "2a", 0.6423, 0, 0.2172], ["Se", "4b", 0.1274, 0.2235, 0.7484], ["S", "2a", 0.0897, 0, 0.2321]], "relaxed_in": "r²SCAN", "starting_structure": "a calculated one from the Open Quantum Materials Database", "slab": {"atoms": 96, "thickness_A": 18.1, "surface_cell": {"a": 10.47, "b": 11.33, "gamma": 74.4}}}, "values": {"mean_surface_energy_J_per_m2": null, "ionisation_energy_eV": null, "electron_affinity_eV": null}, "ground_state": {"method": "r²SCAN", "program": "dft", "energy_above_hull_meV_per_atom": 7, "magnetic_order": "none"}, "notes_on_the_results": {"notes": ["As cut, the slab has an electric field inside, from a polar cut or from charge that passes between its sides, and it wasn't relaxed. Another termination of this face needn't have one. Such a field tilts a slab's levels, and makes its energy depend on its thickness. So its figures are unreliable, and none is given as a value."], "on_the_method": {"known_error": "None applies, since it gives no value."}}, "run_times": {"this_property": ["The learned potential PET-OMat, first guess at the structure, which DFT may not use (8 atoms): 12 s on 4 vCPUs (AMD EPYC).", "The learned potential PET-OMat, screening and relaxations of candidate slabs, 3 runs (at most 128 atoms): from 74 s (1 face) to 4.4 min (13 faces) on 16 vCPUs (AMD EPYC), summing to 7.2 min.", "r²SCAN single point, 12 runs: from 15 s (32 atoms, 6 k-points, cell with vacuum) to 12 min (96 atoms, 30 k-points, cell with vacuum) on 16 vCPUs (AMD EPYC), summing to 24 min.", "r²SCAN single point, 6 runs: from 32 s (8 atoms, 225 k-points) to 1.9 min (24 atoms, 25 k-points, cell with vacuum) on 4 vCPUs, summing to 5.1 min.", "r²SCAN relaxation in a fixed cell (24 atoms, 16 k-points, cell with vacuum, 5 steps): 93 s on 4 vCPUs (AMD EPYC).", "r²SCAN relaxation in a fixed cell, 5 runs (cell with vacuum): from 37 s (24 atoms, 16 k-points, 5 steps) to 1.8 min (48 atoms, 12 k-points, 6 steps) on 16 vCPUs (AMD EPYC), summing to 5.5 min.", "r²SCAN single point with band energies, 3 runs (cell with vacuum): from 93 s (32 atoms, 25 k-points, bands at 38 k-points) to 2.0 min (40 atoms, 25 k-points, bands at 20 k-points) on 16 vCPUs (AMD EPYC), summing to 5.5 min.", "r²SCAN single point with band energies, 2 runs (8 atoms, bands at 1 k-point): 15 s (100 k-points) and 18 s (5×5×5 k-mesh) on 4 vCPUs (AMD EPYC).", "HSE06 single point with band energies (8 atoms, 100 k-points, bands at 2 k-points): 49 s on 16 vCPUs (Intel Xeon).", "HSE06 single point, 3 runs (cell with vacuum): from 7.6 min (24 atoms, 9 k-points) to 10 min (32 atoms, 6 k-points) on 16 vCPUs (AMD EPYC), summing to 27 min.", "Together these used 19 vCPU-hours.", "These runs were for 4 cuts of its faces together."]}}